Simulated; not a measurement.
{"formula": "K6Si2O7", "space_group": "P2_1/c", "property": "infrared spectrum", "method": {"name": "r²SCAN, from the harmonic vibrations at Γ and the Born charges", "program": "dft", "known_error": "In our tests of r²SCAN on 200 measured infrared and Raman lines of 41 crystals, half of the frequencies were within 1.6% and nine in ten within 7%, soft ones worst, but no intensity was compared with a measurement."}, "notes": ["By symmetry, the optical modes are 21Ag + 21Bg, seen in Raman spectra alone; and 23Au + 22Bu, seen in infrared spectra alone.", "Only a few kinds of bond are examined in naming a mode's motion, so it may also stretch others.", "The lines are at their harmonic, transverse frequencies. Stability away from Γ wasn't calculated. Intensities are areas, averaged over directions and for a mole of the formula as it's written. A relative one has the largest as 100, and is null where symmetry forbids the line. Brackets give the direction of the field that is absorbed. Only the main shares of the kinetic energy are given.", "The remaining notes are on the crystal's structure and ground state.", "The gap in r²SCAN is typically 20 to 30% too narrow, by our tests."], "values": {"infrared_active_lines": 45, "strongest_line_cm-1": 914, "its_intensity_km_per_mol": 1244, "total_intensity_km_per_mol": 6521, "highest_polar_longitudinal_frequency_cm-1": 998, "lines": [{"frequency_cm-1": 37, "symmetry": "Au (∥ b)", "relative_intensity": 0, "raman_active": false, "kinetic_energy": "O 52%, K 47%"}, {"frequency_cm-1": 72, "symmetry": "Ag", "relative_intensity": null, "raman_active": true, "kinetic_energy": "K 66%, O 28%"}, {"frequency_cm-1": 80, "symmetry": "Bu (⊥ b)", "relative_intensity": 0, "raman_active": false, "kinetic_energy": "K 60%, O 37%"}, {"frequency_cm-1": 83, "symmetry": "Bg", "relative_intensity": null, "raman_active": true, "kinetic_energy": "K 79%, O 19%"}, {"frequency_cm-1": 84, "symmetry": "Au (∥ b)", "relative_intensity": 0, "raman_active": false, "kinetic_energy": "K 67%, O 32%"}, {"frequency_cm-1": 89, "symmetry": "Bu (⊥ b)", "relative_intensity": 0, "raman_active": false, "kinetic_energy": "K 50%, O 48%"}, {"frequency_cm-1": 91, "symmetry": "Ag", "relative_intensity": null, "raman_active": true, "kinetic_energy": "K 83%"}, {"frequency_cm-1": 99, "symmetry": "Bg", "relative_intensity": null, "raman_active": true, "kinetic_energy": "K 93%"}, {"frequency_cm-1": 100, "symmetry": "Au (∥ b)", "relative_intensity": 0, "raman_active": false, "kinetic_energy": "K 72%, O 24%"}, {"frequency_cm-1": 101, "symmetry": "Bg", "relative_intensity": null, "raman_active": true, "kinetic_energy": "K 59%, O 30%"}, {"frequency_cm-1": 104, "symmetry": "Ag", "relative_intensity": null, "raman_active": true, "kinetic_energy": "K 72%, O 23%"}, {"frequency_cm-1": 107, "symmetry": "Bu (⊥ b)", "relative_intensity": 0, "raman_active": false, "kinetic_energy": "K 56%, O 40%"}, {"frequency_cm-1": 108, "symmetry": "Au (∥ b)", "relative_intensity": 0, "raman_active": false, "kinetic_energy": "K 79%, O 21%"}, {"frequency_cm-1": 112, "symmetry": "Au (∥ b)", "relative_intensity": 0, "raman_active": false, "kinetic_energy": "K 66%, O 28%"}, {"frequency_cm-1": 116, "symmetry": "Bu (⊥ b)", "relative_intensity": 4, "raman_active": false, "kinetic_energy": "K 68%, O 27%"}, {"frequency_cm-1": 117, "symmetry": "Ag", "relative_intensity": null, "raman_active": true, "kinetic_energy": "K 89%"}, {"frequency_cm-1": 120, "symmetry": "Au (∥ b)", "relative_intensity": 0, "raman_active": false, "kinetic_energy": "K 80%"}, {"frequency_cm-1": 121, "symmetry": "Bg", "relative_intensity": null, "raman_active": true, "kinetic_energy": "K 94%"}, {"frequency_cm-1": 126, "symmetry": "Bu (⊥ b)", "relative_intensity": 15, "raman_active": false, "kinetic_energy": "K 68%, O 26%"}, {"frequency_cm-1": 129, "symmetry": "Au (∥ b)", "relative_intensity": 0, "raman_active": false, "kinetic_energy": "K 58%, O 36%"}, {"frequency_cm-1": 129, "symmetry": "Bg", "relative_intensity": null, "raman_active": true, "kinetic_energy": "K 96%"}, {"frequency_cm-1": 130, "symmetry": "Ag", "relative_intensity": null, "raman_active": true, "kinetic_energy": "K 79%, O 16%"}, {"frequency_cm-1": 132, "symmetry": "Bu (⊥ b)", "relative_intensity": 2, "raman_active": false, "kinetic_energy": "K 78%, O 21%"}, {"frequency_cm-1": 136, "symmetry": "Ag", "relative_intensity": null, "raman_active": true, "kinetic_energy": "K 99%"}, {"frequency_cm-1": 137, "symmetry": "Bg", "relative_intensity": null, "raman_active": true, "kinetic_energy": "K 80%, O 18%"}, {"frequency_cm-1": 139, "symmetry": "Ag", "relative_intensity": null, "raman_active": true, "kinetic_energy": "K 86%"}, {"frequency_cm-1": 142, "symmetry": "Bu (⊥ b)", "relative_intensity": 1, "raman_active": false, "kinetic_energy": "K 55%, O 45%"}, {"frequency_cm-1": 144, "symmetry": "Au (∥ b)", "relative_intensity": 8, "raman_active": false, "kinetic_energy": "K 67%, O 28%"}, {"frequency_cm-1": 147, "symmetry": "Ag", "relative_intensity": null, "raman_active": true, "kinetic_energy": "K 70%, O 23%"}, {"frequency_cm-1": 150, "symmetry": "Au (∥ b)", "relative_intensity": 0, "raman_active": false, "kinetic_energy": "K 46%, O 40%"}, {"frequency_cm-1": 153, "symmetry": "Bg", "relative_intensity": null, "raman_active": true, "kinetic_energy": "K 90%"}, {"frequency_cm-1": 157, "symmetry": "Bu (⊥ b)", "relative_intensity": 3, "raman_active": false, "kinetic_energy": "K 83%"}, {"frequency_cm-1": 157, "symmetry": "Bg", "relative_intensity": null, "raman_active": true, "kinetic_energy": "O 52%, K 39%", "motion": "turns Si₂O₇ groups"}, {"frequency_cm-1": 162, "symmetry": "Ag", "relative_intensity": null, "raman_active": true, "kinetic_energy": "K 60%, O 40%"}, {"frequency_cm-1": 163, "symmetry": "Bu (⊥ b)", "relative_intensity": 12, "raman_active": false, "kinetic_energy": "K 72%, O 22%"}, {"frequency_cm-1": 164, "symmetry": "Ag", "relative_intensity": null, "raman_active": true, "kinetic_energy": "K 78%, O 18%"}, {"frequency_cm-1": 167, "symmetry": "Au (∥ b)", "relative_intensity": 10, "raman_active": false, "kinetic_energy": "K 56%, O 32%"}, {"frequency_cm-1": 168, "symmetry": "Au (∥ b)", "relative_intensity": 1, "raman_active": false, "kinetic_energy": "O 48%, K 39%"}, {"frequency_cm-1": 173, "symmetry": "Bu (⊥ b)", "relative_intensity": 0, "raman_active": false, "kinetic_energy": "O 58%, K 22%, Si 19%", "motion": "shifts Si₂O₇ groups"}, {"frequency_cm-1": 173, "symmetry": "Bg", "relative_intensity": null, "raman_active": true, "kinetic_energy": "K 96%"}, {"frequency_cm-1": 181, "symmetry": "Bu (⊥ b)", "relative_intensity": 9, "raman_active": false, "kinetic_energy": "K 72%, O 24%"}, {"frequency_cm-1": 186, "symmetry": "Bg", "relative_intensity": null, "raman_active": true, "kinetic_energy": "O 65%, K 30%", "motion": "turns Si₂O₇ groups"}, {"frequency_cm-1": 188, "symmetry": "Au (∥ b)", "relative_intensity": 0, "raman_active": false, "kinetic_energy": "K 56%, O 38%"}, {"frequency_cm-1": 192, "symmetry": "Ag", "relative_intensity": null, "raman_active": true, "kinetic_energy": "K 59%, O 35%"}, {"frequency_cm-1": 197, "symmetry": "Bg", "relative_intensity": null, "raman_active": true, "kinetic_energy": "K 74%, O 24%"}, {"frequency_cm-1": 197, "symmetry": "Au (∥ b)", "relative_intensity": 11, "raman_active": false, "kinetic_energy": "K 62%, O 31%"}, {"frequency_cm-1": 206, "symmetry": "Bu (⊥ b)", "relative_intensity": 21, "raman_active": false, "kinetic_energy": "K 60%, O 31%"}, {"frequency_cm-1": 209, "symmetry": "Bg", "relative_intensity": null, "raman_active": true, "kinetic_energy": "K 60%, O 34%"}, {"frequency_cm-1": 216, "symmetry": "Bu (⊥ b)", "relative_intensity": 13, "raman_active": false, "kinetic_energy": "O 58%, K 35%"}, {"frequency_cm-1": 221, "symmetry": "Ag", "relative_intensity": null, "raman_active": true, "kinetic_energy": "K 52%, O 46%"}, {"frequency_cm-1": 230, "symmetry": "Au (∥ b)", "relative_intensity": 10, "raman_active": false, "kinetic_energy": "O 53%, K 42%"}, {"frequency_cm-1": 284, "symmetry": "Ag", "relative_intensity": null, "raman_active": true, "kinetic_energy": "O 85%", "motion": "bends Si₂O₇ groups"}, {"frequency_cm-1": 295, "symmetry": "Bg", "relative_intensity": null, "raman_active": true, "kinetic_energy": "O 88%", "motion": "bends Si₂O₇ groups"}, {"frequency_cm-1": 299, "symmetry": "Ag", "relative_intensity": null, "raman_active": true, "kinetic_energy": "O 91%", "motion": "bends Si₂O₇ groups"}, {"frequency_cm-1": 311, "symmetry": "Bg", "relative_intensity": null, "raman_active": true, "kinetic_energy": "O 84%", "motion": "bends Si₂O₇ groups"}, {"frequency_cm-1": 312, "symmetry": "Ag", "relative_intensity": null, "raman_active": true, "kinetic_energy": "O 88%", "motion": "bends Si₂O₇ groups"}, {"frequency_cm-1": 323, "symmetry": "Bg", "relative_intensity": null, "raman_active": true, "kinetic_energy": "O 79%, Si 18%", "motion": "bends Si₂O₇ groups"}, {"frequency_cm-1": 359, "symmetry": "Au (∥ b)", "relative_intensity": 0, "raman_active": false, "kinetic_energy": "O 98%", "motion": "bends Si₂O₇ groups"}, {"frequency_cm-1": 360, "symmetry": "Bu (⊥ b)", "relative_intensity": 2, "raman_active": false, "kinetic_energy": "O 99%", "motion": "bends Si₂O₇ groups"}, {"frequency_cm-1": 362, "symmetry": "Au (∥ b)", "relative_intensity": 0, "raman_active": false, "kinetic_energy": "O 99%", "motion": "bends Si₂O₇ groups"}, {"frequency_cm-1": 369, "symmetry": "Bu (⊥ b)", "relative_intensity": 0, "raman_active": false, "kinetic_energy": "O 99%", "motion": "bends Si₂O₇ groups"}, {"frequency_cm-1": 453, "symmetry": "Ag", "relative_intensity": null, "raman_active": true, "kinetic_energy": "O 72%, Si 27%", "motion": "bends Si₂O₇ groups"}, {"frequency_cm-1": 457, "symmetry": "Bg", "relative_intensity": null, "raman_active": true, "kinetic_energy": "O 76%, Si 23%", "motion": "bends Si₂O₇ groups"}, {"frequency_cm-1": 471, "symmetry": "Ag", "relative_intensity": null, "raman_active": true, "kinetic_energy": "O 76%, Si 24%", "motion": "bends Si₂O₇ groups"}, {"frequency_cm-1": 473, "symmetry": "Bg", "relative_intensity": null, "raman_active": true, "kinetic_energy": "O 77%, Si 22%", "motion": "bends Si₂O₇ groups"}, {"frequency_cm-1": 479, "symmetry": "Bu (⊥ b)", "relative_intensity": 26, "raman_active": false, "kinetic_energy": "O 61%, Si 38%", "motion": "bends Si₂O₇ groups"}, {"frequency_cm-1": 480, "symmetry": "Au (∥ b)", "relative_intensity": 27, "raman_active": false, "kinetic_energy": "O 64%, Si 35%", "motion": "bends Si₂O₇ groups"}, {"frequency_cm-1": 487, "symmetry": "Bu (⊥ b)", "relative_intensity": 11, "raman_active": false, "kinetic_energy": "O 78%, Si 21%", "motion": "bends Si₂O₇ groups"}, {"frequency_cm-1": 498, "symmetry": "Au (∥ b)", "relative_intensity": 2, "raman_active": false, "kinetic_energy": "O 76%, Si 23%", "motion": "bends Si₂O₇ groups"}, {"frequency_cm-1": 505, "symmetry": "Au (∥ b)", "relative_intensity": 0, "raman_active": false, "kinetic_energy": "O 78%, Si 21%", "motion": "bends Si₂O₇ groups"}, {"frequency_cm-1": 507, "symmetry": "Bu (⊥ b)", "relative_intensity": 2, "raman_active": false, "kinetic_energy": "O 75%, Si 23%", "motion": "bends Si₂O₇ groups"}, {"frequency_cm-1": 606, "symmetry": "Ag", "relative_intensity": null, "raman_active": true, "kinetic_energy": "Si 61%, O 39%", "motion": "stretches Si–O symmetrically"}, {"frequency_cm-1": 617, "symmetry": "Bg", "relative_intensity": null, "raman_active": true, "kinetic_energy": "Si 56%, O 44%", "motion": "stretches Si–O symmetrically"}, {"frequency_cm-1": 810, "symmetry": "Au (∥ b)", "relative_intensity": 26, "raman_active": false, "kinetic_energy": "O 86%", "motion": "stretches Si–O"}, {"frequency_cm-1": 810, "symmetry": "Bu (⊥ b)", "relative_intensity": 22, "raman_active": false, "kinetic_energy": "O 86%", "motion": "stretches Si–O"}, {"frequency_cm-1": 870, "symmetry": "Ag", "relative_intensity": null, "raman_active": true, "kinetic_energy": "O 75%, Si 25%", "motion": "stretches Si–O symmetrically"}, {"frequency_cm-1": 872, "symmetry": "Bg", "relative_intensity": null, "raman_active": true, "kinetic_energy": "O 75%, Si 25%", "motion": "stretches Si–O symmetrically"}, {"frequency_cm-1": 914, "symmetry": "Bu (⊥ b)", "relative_intensity": 100, "raman_active": false, "kinetic_energy": "O 53%, Si 47%", "motion": "stretches Si–O antisymmetrically"}, {"frequency_cm-1": 920, "symmetry": "Ag", "relative_intensity": null, "raman_active": true, "kinetic_energy": "O 54%, Si 46%", "motion": "stretches Si–O antisymmetrically"}, {"frequency_cm-1": 920, "symmetry": "Au (∥ b)", "relative_intensity": 21, "raman_active": false, "kinetic_energy": "O 54%, Si 46%", "motion": "stretches Si–O antisymmetrically"}, {"frequency_cm-1": 925, "symmetry": "Bg", "relative_intensity": null, "raman_active": true, "kinetic_energy": "O 54%, Si 46%", "motion": "stretches Si–O antisymmetrically"}, {"frequency_cm-1": 927, "symmetry": "Ag", "relative_intensity": null, "raman_active": true, "kinetic_energy": "O 54%, Si 46%", "motion": "stretches Si–O antisymmetrically"}, {"frequency_cm-1": 930, "symmetry": "Au (∥ b)", "relative_intensity": 44, "raman_active": false, "kinetic_energy": "O 54%, Si 45%", "motion": "stretches Si–O antisymmetrically"}, {"frequency_cm-1": 934, "symmetry": "Bu (⊥ b)", "relative_intensity": 69, "raman_active": false, "kinetic_energy": "O 53%, Si 47%", "motion": "stretches Si–O antisymmetrically"}, {"frequency_cm-1": 960, "symmetry": "Au (∥ b)", "relative_intensity": 14, "raman_active": false, "kinetic_energy": "O 87%", "motion": "stretches Si–O antisymmetrically"}, {"frequency_cm-1": 960, "symmetry": "Bu (⊥ b)", "relative_intensity": 28, "raman_active": false, "kinetic_energy": "O 88%", "motion": "stretches Si–O antisymmetrically"}, {"frequency_cm-1": 969, "symmetry": "Bg", "relative_intensity": null, "raman_active": true, "kinetic_energy": "O 54%, Si 46%", "motion": "stretches Si–O antisymmetrically"}]}, "structure": {"cell": {"a": 6.436, "b": 8.87, "c": 10.855, "beta": 124.88}, "sites": [["K", "4e", 0.1028, 0.2179, 0.2224], ["K", "4e", 0.2931, 0.5262, 0.0454], ["K", "4e", 0.4708, 0.149, 0.0857], ["Si", "4e", 0.174, 0.636, 0.6263], ["O", "2a", 0, 0, 0], ["O", "4e", 0.0054, 0.2147, 0.4346], ["O", "4e", 0.2391, 0.5818, 0.7878], ["O", "4e", 0.4279, 0.6589, 0.6287]], "relaxed_in": "r²SCAN", "starting_structure": "a measured one from the Crystallography Open Database"}, "ground_state": {"method": "r²SCAN", "program": "dft", "energy_above_hull_meV_per_atom": 0, "magnetic_order": "none"}, "notes_on_the_results": {"notes": ["The Born charges, as means over directions and each element's atoms, are 1.14 for K, 2.75 for Si and −1.76 for O. A line's dipole needn't follow from the mean Born charges, since their principal values run from −3.38 to −1.09 for O."]}, "run_times": {"this_property": ["r²SCAN DFPT Γ-point phonons, permittivity and Born charges with their ground state (30 atoms, 24 k-points, further k-points of its own for the field's response): 84 s on 16 vCPUs (AMD EPYC)."]}}